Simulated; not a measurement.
{"formula": "C7H17Br2MnNO4", "space_group": "P2_1", "property": "refractive index and optical absorption", "method": {"name": "r²SCAN+rVV10 by independent particles, moved to HSE06's gap, without excitons, local fields, phonons or spin–orbit coupling", "program": "dft", "known_error": "We have no test on magnets, and in our tests on 54 other crystals with direct gaps over 1.2 eV, it missed the refractive index measured below the gap by 3% on average."}, "notes": ["In a magnet one shift for all transitions is crude, and those within an ion's own shell, which colour many such crystals, are missing. Local fields would lower the index and the absorption most for light polarised perpendicular to its chains.", "The onsets share the error of HSE06's gap. We have no test on such salts of divalent manganese, and in our tests on ten ionic halides without moments, to which it gave 4 to 6 eV, HSE06 was 1.1 to 2.6 eV narrower than the measured band gap.", "Coordinates of k are in the reciprocal axes of the conventional cell.", "The remaining notes are on the crystal's structure and ground state.", "Without a U, the gap in r²SCAN+rVV10 of a compound with moments on an open d shell can be several times too narrow.", "r²SCAN+rVV10 can choose the wrong magnetic order, or give one to a crystal that really has none."], "structure": {"cell": {"a": 8.217, "b": 8.192, "c": 9.228, "beta": 91.36}, "sites": [["N", "2a", 0.1742, -0.002, 0.3339], ["H", "2a", 0.0914, 0.2395, 0.3644], ["H", "2a", 0.1068, 0.9845, 0.4265], ["H", "2a", 0.1084, 0.3482, 0.9182], ["H", "2a", 0.1151, 0.9313, 0.2536], ["H", "2a", 0.2079, 0.761, -0.0077], ["H", "2a", 0.2174, 0.3292, 0.6257], ["H", "2a", 0.2646, 0.4866, 0.7516], ["H", "2a", 0.343, 0.2836, 0.7804], ["H", "2a", 0.3472, 0.8383, 0.4313], ["H", "2a", 0.3559, 0.3526, 0.3774], ["H", "2a", 0.3802, 0.5187, 0.0206], ["H", "2a", 0.3902, 0.1113, 0.5365], ["H", "2a", 0.3957, 0.913, 0.2557], ["H", "2a", 0.4015, 0.5907, 0.2011], ["H", "2a", 0.4216, 0.2408, 0.2271], ["H", "2a", 0.4664, 0.7149, 0.0541], ["H", "2a", 0.4415, 0.593, 0.5786], ["Mn", "2a", 0.0025, 0.064, 0.8346], ["C", "2a", 0.1257, 0.2037, 0.1389], ["C", "2a", 0.1778, 0.1767, 0.2953], ["C", "2a", 0.2398, 0.356, 0.74], ["C", "2a", 0.347, 0.9448, 0.361], ["C", "2a", 0.3542, 0.2322, 0.3274], ["C", "2a", 0.3753, 0.6271, 0.0894], ["C", "2a", 0.4259, 0.0972, 0.4237], ["O", "2a", 0.0893, 0.0836, 0.0615], ["O", "2a", 0.0954, 0.3144, 0.8152], ["O", "2a", 0.1271, 0.3513, 0.096], ["O", "2a", 0.2171, 0.7004, 0.0841], ["Br", "2a", 0.1065, 0.5917, 0.4294], ["Br", "2a", 0.2586, 0.8904, 0.7779]], "relaxed_in": "r²SCAN+rVV10", "starting_structure": "a measured one from the Crystallography Open Database"}, "values": {"refractive_index_at_long_wavelengths": 1.62, "electronic_permittivity": 2.64, "refractive_index_at_589_nm": 1.64, "refractive_index_at_589_nm_by_polarisation": {"at 12° from a": 1.62, "at 13° from c": 1.65, "along b": 1.65}, "birefringence_at_long_wavelengths": 0.027, "birefringence_at_589_nm": 0.029, "abbe_number": 53, "onset_of_direct_absorption_at_1_per_μm_eV": 5.13, "onset_above_band_gap_eV": 0.02, "onset_of_direct_absorption_at_10_per_μm_eV": 6.54, "direct_absorption_at_589_nm_per_μm": 0, "efficiency_of_an_ideal_solar_cell_0.5_μm_thick_by_direct_absorption_percent": 0.0}, "ground_state": {"method": "r²SCAN+rVV10", "program": "dft", "energy_above_hull_meV_per_atom": 119, "magnetic_order": "antiferromagnetic"}, "notes_on_the_results": {"notes": ["Every transition is moved up by 1.62 eV, which makes the least direct gap 5.12 eV, as in HSE06. That is also its band gap, to within 0.02 eV.", "The transition across r²SCAN+rVV10's least direct gap, at the zone-boundary point k = (0, 0, 0.5), is weak: its Kane energy 2|p|²/m is 0.03 eV, as a mean over polarisations. No transition at that point up to 3.0 eV higher has a mean Kane energy of 1 eV.", "Some polarisation reaches 1 per μm at 5.12 eV, and each has done so by 5.25 eV. But they don't all reach it at once until 6.24 eV.", "Up to 12 eV, the mean ε₂, smoothed, has peaks of 0.23 at 5.3 eV, 2.4 at 8.8 eV, 2.2 at 9.5 eV and 2.3 at 10.4 eV."]}, "run_times": {"this_property": ["HSE06 single point with band energies (64 atoms, 8 k-points, bands at 5 k-points, spin-polarised): 3.8 min on 16 vCPUs (AMD EPYC).", "r²SCAN+rVV10 single point with independent-particle optics, 2 runs (64 atoms, 72 k-points, spin-polarised): 5.3 min (1 k-point for the optics, 106 empty bands) and 34 min (162 empty bands) on 16 vCPUs (AMD EPYC).", "Together these used 11 vCPU-hours."]}}